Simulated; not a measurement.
{"formula": "Ti2CoCu", "space_group": "P4/mmm", "property": "relaxed structure and formation energy", "method": {"name": "r²SCAN", "program": "dft", "known_error": "On magnetic metals in our tests, it missed measured formation enthalpies by 0.08 eV per atom and volumes by 2% on average. Its competing phases and elements may have used any of our builds. Put on one zero, their energies agreed within 0.13 meV per atom in nine of ten, but about one magnetic run in fifty ended in another state."}, "notes": ["A learned potential took the relaxation's first steps, and DFT finished it. No distortion of lower symmetry was looked for, except any that an order of spins or orbitals brings, so the crystal may be unstable against one.", "The hull is built from a list of measured and predicted phases of these elements, in the same method. Most of those were relaxed by a learned potential and then loosely by DFT, which in a few left the potential's cell as it was.", "In our tests the cohesive energies of 22 transition metals missed by 0.4 eV per atom on average, and a compound carries its elements' errors in proportion.", "The states at the Fermi level are averaged over about 0.1 eV.", "The formation energy is relative to ω-Ti (lower in r²SCAN than its usual form), ferromagnetic fcc Co (lower in r²SCAN than its usual form) and fcc Cu.", "Our list of phases has no other structure of this formula, so none was compared.", "r²SCAN puts the magnetic metals Cr, Fe and Co too low in energy beside many of their compounds, so one that has been made can seem unstable, most of all where that element is among its competing phases. In our tests, the formation energies of CoSb, Co₂P, Zr₂Co, HfCo₂, FeGe, FeSi and Cr₃Si lay about 0.1 to 0.2 eV per atom above measured ones, but those of Pt's alloys with Cr or Fe (CrPt₃, FePt, FePt₃ and Fe₃Pt) lay about as far below.", "r²SCAN can give a metal moments that are too large, or that the real one lacks, and can choose the wrong order."], "values": {"formation_energy_eV_per_atom": -0.225, "energy_above_hull_meV_per_atom": 51, "cohesive_energy_eV_per_atom": 4.72, "band_gap_eV": 0.0, "states_at_fermi_level_per_eV_per_atom": 0.51, "unenhanced_sommerfeld_coefficient_mJ_per_K2_per_mol_of_atoms": 1.2, "density_g_per_cm3": 6.52, "volume_Å3_per_atom": 13.89, "magnetic_order": "ferrimagnetic", "kind_of_order_is_decided_in_this_method": true, "net_moment_μB_per_formula_unit": 0.04, "dimensions_of_bonding": 3, "is_polar": false, "nearest_neighbours_Å": {"Ti–Co": 2.6, "Ti–Cu": 2.65}, "neighbours": {"Ti": "4 Co at 2.60 Å, 4 Cu at 2.65 Å and 6 Ti (1 at 2.95, 4 at 3.03 and 1 at 3.11 Å)", "Co": "8 Ti at 2.60 Å, 4 Co at 3.03 Å and 2 Cu at 3.03 Å", "Cu": "8 Ti at 2.65 Å, 4 Cu at 3.03 Å and 2 Co at 3.03 Å"}, "lowest_mixture_of_other_formulas": [{"formula": "TiCo", "space_group": "Pm-3m", "share_of_atoms": 0.5, "formation_energy_eV_per_atom": -0.408, "structure_is_from": "the Materials Project"}, {"formula": "TiCu", "space_group": "P4/nmm", "share_of_atoms": 0.5, "formation_energy_eV_per_atom": -0.143, "structure_is_from": "the Materials Project"}], "energy_above_that_mixture_meV_per_atom": 51}, "structure": {"cell": {"a": 3.028, "c": 6.061}, "sites": [["Ti", "2g", 0, 0, 0.2436], ["Co", "1c", 0.5, 0.5, 0], ["Cu", "1d", 0.5, 0.5, 0.5]], "relaxed_in": "r²SCAN", "before_relaxation": {"source": "a calculated one from the Alexandria database", "space_group": "P4/mmm", "cell": {"a": 2.979, "c": 6.233}, "sites": [["Ti", "2g", 0, 0, 0.2378], ["Co", "1c", 0.5, 0.5, 0], ["Cu", "1d", 0.5, 0.5, 0.5]]}}, "run_times": {"relaxation_and_ground_state": ["The learned potential PET-OMat, first guess at the structure, which DFT may not use (4 atoms): 6 s on 4 vCPUs (AMD EPYC).", "r²SCAN single point, 2 runs (4 atoms, spin-polarised): 32 s (192 k-points) and 2.2 min (810 k-points, light settings) on 4 vCPUs (AMD EPYC).", "r²SCAN relaxation (4 atoms, 648 k-points, spin-polarised, 6 steps): 15 s on 4 vCPUs (AMD EPYC).", "r²SCAN relaxation, 3 runs (spin-polarised, 5 steps): from 12 s (8 atoms, 324 k-points) to 28 s (16 atoms, 162 k-points) on 16 vCPUs (AMD EPYC), summing to 59 s.", "r²SCAN single point, 12 runs: from 5 s (4 atoms, 810 k-points, light settings) to 40 s (8 atoms, 400 k-points, spin-polarised, light settings) on 4 vCPUs (AMD EPYC), summing to 3.8 min.", "r²SCAN single point, 2 runs (16 atoms, spin-polarised): 17 s (250 k-points, light settings) and 50 s (968 k-points) on 16 vCPUs (AMD EPYC).", "r²SCAN single point with band energies (4 atoms, 3,872 k-points, bands at 337 k-points, spin-polarised): 11 s on 16 vCPUs (AMD EPYC).", "Together these used 64 vCPU-minutes."]}}